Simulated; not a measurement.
{"formula": "In3AlAs4", "space_group": "P-43m", "property": "point defect", "of": {"defect": "As vacancy"}, "method": {"name": "DD-RSH-CAM supercell at one k-point, with the atoms relaxed from where r²SCAN+rVV10 left them after a search in PBEsol, and corrected for its size, with r²SCAN+rVV10's changes of energy in a larger supercell of 96 atoms", "program": "VASP 6.6.1, with our DFT code for the band gap and the permittivities, and pydefect 0.10.1 for the correction", "known_error": "Seven anion vacancies' levels were 0.2 eV from measured ones on average; those tests had no larger supercell and no relaxation in the hybrid."}, "notes": ["Charges from +3 to −3 were calculated, in a supercell of 48 atoms whose images lie 10.3 Å apart. There, at one mean-value k-point, away from Γ, VASP relaxed 19 defect structures with PBEsol, and then, with r²SCAN+rVV10, the best at each charge that the defect held. A relaxation stops, often at its first step in the second functional, once it is predicted to gain under 4 meV more in the first or 8 meV in the second, and that gain is counted. One that runs out of steps may have up to 50 meV left. The size correction (after Kumagai and Oba) uses a static permittivity of 13.6."], "caution": "Some of these results are doubtful; see the notes after them.", "structure": {"cell": {"a": 5.972}, "sites": [["In", "3c", 0, 0.5, 0.5], ["Al", "1a", 0, 0, 0], ["As", "4e", 0.2391, 0.2391, 0.2391]], "relaxed_in": "r²SCAN+rVV10", "starting_structure": "an ordered model of a disordered alloy, made by putting other elements into a structure from the Materials Project or the Crystallography Open Database and relaxing it with the learned potential PET-OMat"}, "values": {"host_band_gap_eV": 1.14, "stable_charges": [3, 1, -1], "further_charges_may_be_stable": true, "transition_levels": [{"charges": "+3/+1", "above_valence_band_eV": 0.12, "below_conduction_band_eV": 1.02}, {"charges": "+1/-1", "above_valence_band_eV": 1.01, "below_conduction_band_eV": 0.13}]}, "ground_state": {"method": "r²SCAN+rVV10", "program": "our DFT code", "energy_above_hull_meV_per_atom": 8, "magnetic_order": "none"}, "notes_on_the_results": {"notes": ["VASP then relaxed the perfect cell and seven of the defect's structures in DD-RSH-CAM, on the same lattice but without dispersion forces. The perfect cell's atoms hardly moved. The valence-band top is the perfect cell's highest level, moved by r²SCAN's step from its k-point to the true top, and the gap of 1.1 eV is DD-RSH-CAM's by our DFT code. DD-RSH-CAM's share of exact exchange falls from 100% at short range to 9% at long range, which is the inverse of the crystal's electronic permittivity, and is half way between at 0.4 Å.", "With r²SCAN+rVV10, VASP also relaxed the states that are stable or nearly so in a larger supercell, of 96 atoms whose images lie 14.6 Å apart, and corrected them likewise. That changed their energies by −0.06 eV at +3, −0.10 eV at +2, −0.18 eV at +1, −0.09 eV at 0 and −0.08 eV at −1. DD-RSH-CAM wasn't run in that cell, and its energies at those charges are given the same changes.", "As the Fermi level rises through the gap, the defect's charge goes from +3 to +1, then −1. (+3/+1) lies 0.12 eV above the valence-band top and 1.02 eV below the conduction-band bottom. It takes more than one electron at once (negative U), and there the charge +2 lies 0.25 eV higher. (+1/−1) lies 1.01 eV above the valence-band top and 0.13 eV below the conduction-band bottom. It takes more than one electron at once, but there the charge 0 lies 0.08 eV higher, so near that a negative U isn't shown.", "Counting from the valence-band top, the study from r²SCAN+rVV10's energies, in HSE06's gap of 1.0 eV, has (+1/−1) at 0.81 eV. That puts (+1/−1) 0.22 eV below HSE06's conduction-band bottom.", "At a charge of +3, its nearest Al (at first 2.47 Å away) moves about 0.65 Å outwards, and its 3 nearest In (at first 2.63 Å away) move about 0.55 Å outwards. At a charge of +1, its nearest Al (at first 2.47 Å away) moves about 0.6 Å outwards, and its 3 nearest In (at first 2.63 Å away) move by 0.1 to 0.4 Å inwards. At a charge of −1, its nearest Al (at first 2.47 Å away) moves about 0.1 Å inwards, and its 3 nearest In (at first 2.63 Å away) move by 0.4 to 0.6 Å inwards.", "The defect's own relaxation in DD-RSH-CAM gained 0.01 eV at +3, 0.02 eV at +2, 0.01 eV at +1, 0.01 eV at 0, 0.01 eV at −1, 0.01 eV at −2 and 0.01 eV at −3.", "The following capture's numbers are only for information, and aren't settled, since one of its two states isn't counted as stable. At a charge of +3 the defect can capture an electron from the conduction-band bottom, which frees 0.77 eV. The atoms then move, by 8.6 amu^½ Å in mass-weighted distance, and give 0.47 eV to phonons, so the emission peaks at 0.30 eV. By the forces that set off that motion, the phonons' mean energy is 10 meV, and so the Huang–Rhys factor is 50. That makes the band 0.16 eV wide at half its height in the cold, and 0.37 eV at 300 K. The two states' parabolas cross 0.05 eV up, which is the classical barrier to capture without light. Any error in DD-RSH-CAM's gap passes into these energies. This capture is at the level (+3/+2), 0.37 eV above the valence-band top and 0.77 eV below the conduction-band bottom. That isn't among the levels above, since the state at a charge of +2 misses being stable by 0.25 eV where it comes nearest. In that state, with one unpaired electron and 41% of the atoms' spin on two In, its nearest Al (at first 2.47 Å away) moves about 0.55 Å outwards, and its 3 nearest In (at first 2.63 Å away) move by up to 0.3 Å outwards.", "That near the valence-band top, and at so high a charge, (+3/+1) may not lie in the gap at all, given the error of the correction for the cell's size.", "The remaining notes are on the crystal's structure and ground state.", "At its size, the gap in r²SCAN+rVV10 is typically 20 to 40% too narrow, by our tests, and can be under half the real one."]}, "run_times": {"this_property": ["Our DFT code, r²SCAN DFPT permittivity and Born charges with their ground state (8 atoms, 256 k-points, 256-point k-mesh for the density and further k-points of its own for the field's response): 22 s on 16 vCPUs (AMD EPYC).", "Our DFT code, RPA@r²SCAN dielectric matrix at one q-point with its ground state (8 atoms, 4 k-points, 888 empty bands, 150 eV screening cutoff): 10 s on 16 vCPUs (AMD EPYC).", "Our DFT code, DD-RSH-CAM single point (8 atoms, 5×5×5 k-mesh): 36 s on 16 vCPUs (AMD EPYC).", "Our DFT code, r²SCAN single point, 2 runs (8 atoms): 5 s (54 k-points) and 7 s (256 k-points) on 4 vCPUs (AMD EPYC).", "Our DFT code, r²SCAN single point with band energies, 3 runs (8 atoms): from 3 s (5×5×5 k-mesh, bands at 4 k-points) to 12 s (108 k-points, bands at 51 k-points) on 4 vCPUs (AMD EPYC), summing to 20 s.", "Our DFT code, HSE06 single point (8 atoms, 5×5×5 k-mesh): 27 s on 16 vCPUs (AMD EPYC).", "Our DFT code, r²SCAN DFPT Γ-point phonons, permittivity and Born charges with their ground state (8 atoms, 256 k-points, 256-point k-mesh for the density and further k-points of its own for the field's response): 51 s on 16 vCPUs (AMD EPYC).", "pydefect, finite-size charge corrections, 34 runs: 2 to 4 s each on 4 vCPUs, summing to 82 s.", "Its runs, timed or not, include those on the perfect crystal, and the semilocal search for the defect's structures."]}}